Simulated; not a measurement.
{"formula": "Cs2CuAmBr6", "space_group": "Fm-3m", "property": "plasma frequency and Fermi velocity", "method": {"name": "r²SCAN+rVV10", "program": "The DFT code and BoltzTraP2 26.3.1", "known_error": "In our tests on 28 metals, its plasma frequencies missed the measured ones by 13% in the median and were mostly too high, most of all in the magnets Fe and FeSn, at 1.7 and 2.6 times the measured."}, "notes": ["BoltzTraP2 interpolated the bands from 189 irreducible k-points. The sums over the Fermi surface are at 300 K, without spin–orbit coupling. The plasma frequency is Drude's, unscreened. All electrons are taken to have one mean free path λ, which isn't calculated. Correlations that make electrons heavier are left out.", "In reality an actinide's 5f bands are much changed by spin–orbit coupling and by correlation, which are left out, so these figures are only a rough guide wherever those bands reach the Fermi level.", "These are the figures of the magnetic order that is given, and can change much with that order.", "The remaining notes are on the crystal's structure and ground state.", "Nearly all the compounds of Am from which the hull is built are copies of like elements' compounds, so a missing competing phase is likelier than usual.", "r²SCAN binds monovalent Cu in halides too weakly against divalent Cu and the metal, by 0.3 to 0.5 eV for each Cu atom in our tests against measurement. So it makes the real CuCl, CuBr and CuI unstable, and halides with less Cu too stable.", "A partly filled 5f shell has several states in r²SCAN, and a calculation can end in one that is up to 0.1 eV per atom above the lowest, with another gap and another ranking of the magnetic orders. In our tests against measurement, r²SCAN bound trivalent americium too weakly, by about 0.8 eV for each Am atom, and tetravalent by 0.4. So it can make americium divalent where it really isn't.", "The ground state's moments on americium are the spins alone, without the orbital moments that spin–orbit coupling brings. In trivalent americium, the usual kind, the orbital moment cancels the spin, so americium may really have no moment.", "r²SCAN puts the filled 5f levels of americium too high and the empty ones too low, which can close a gap, and then makes its magnetic order unreliable.", "Without a U, r²SCAN+rVV10 can turn an insulating oxide or halide with moments into a metal.", "r²SCAN+rVV10 can give a metal moments that are too large, or that the real one lacks, and can choose the wrong order."], "caution": "The crystal's structure or ground state is in some doubt; see the notes after the results.", "values": {"plasma_frequency_eV": 1.05, "rms_fermi_velocity_1e5_m_per_s": 1.8, "resistivity_times_mean_free_path_1e-16_ohm_m2": 86.9, "spin_polarisation_of_current_percent": 100}, "structure": {"cell": {"a": 10.976}, "sites": [["Cs", "8c", 0.25, 0.25, 0.25], ["Cu", "4a", 0, 0, 0], ["Am", "4b", 0.5, 0.5, 0.5], ["Br", "24e", 0.2392, 0, 0]], "relaxed_in": "r²SCAN+rVV10", "starting_structure": "a guess, made by putting other elements into another crystal's structure, with its cell estimated from like compounds, by learned potentials and a fit to DFT's volumes"}, "ground_state": {"method": "r²SCAN+rVV10", "program": "dft", "energy_above_hull_meV_per_atom": 16, "magnetic_order": "ferromagnetic"}, "notes_on_the_results": {"notes": ["The mean plasma frequency is 1.05 eV for the majority spin and 0.00 eV for the minority spin, which add in squares. In these sums the two spins have 0.43 and 0.00 states per eV and atom. With one relaxation time, the current's spin polarisation is 100%, in favour of the majority spin.", "The remaining notes are on the crystal's structure and ground state.", "A distortion to a lower symmetry strains the crystal by up to 0.7% and shifts atoms by up to 0.02 Å, which is averaged out in the structure that is given."]}, "run_times": {"this_property": ["r²SCAN+rVV10 single point with band energies, 5 runs (10 atoms, 7×7×7 k-mesh, spin-polarised): from 24 s (bands at 32 k-points) to 59 s (bands at 189 k-points) on 16 vCPUs, summing to 3.7 min.", "BoltzTraP2, band interpolation and Boltzmann transport, 3 runs (10 atoms, 3 bands): from 2 s (32 irreducible k-points) to 2 s (189 irreducible k-points) on 4 vCPUs (AMD EPYC), summing to 6 s.", "Together these used 60 vCPU-minutes."]}}